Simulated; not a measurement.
{"formula": "Y2Bi", "space_group": "P4/nmm", "property": "electric field gradients and quadrupole couplings", "method": {"name": "r²SCAN+rVV10", "program": "dft", "known_error": "In our tests on 74 crystals, none a known magnet or with a U, 83 quadrupole couplings lay typically 10% from the measured ones, but small ones can be far off, and in four salts with nearly degenerate d orbitals Fe's Mössbauer splittings were mostly 1.6 to 3 times too large."}, "notes": ["The gradients are for atoms at rest. Vzz is the tensor's principal value of largest size. A coupling is the size of eQVzz/h, for the isotope's tabulated quadrupole moment Q (Stone, IAEA, INDC(NDS)-0833, 2021, and for Bi arXiv:2503.19488). A site's number counts its element's sites in the structure's order. The gradients are calculated with harder PAW data than usual, which can change the gradients at elements other than Bi by about a tenth.", "Spin–orbit coupling is left out, which can move the gradients at and beside Bi. In our tests it moved some heavy elements' by next to nothing, and Bi's in Bi₂Se₃ by over half.", "The gradients are those of the magnetic state, whose order, uneven filling of the orbitals or slight distortion can give a site a gradient or an asymmetry that the structure's symmetry forbids. Where it makes a site's atoms differ, the largest is given. An NQR line leaves out the hyperfine field of that order, which would split it."], "caution": "Some of these results are doubtful; see the notes after them.", "values": {"sites": {"Y1": {"Vzz_1e21_V_per_m2": -2.11, "asymmetry": 0.0}, "Y2": {"Vzz_1e21_V_per_m2": -6.14, "asymmetry": 0.0}, "Bi": {"Vzz_1e21_V_per_m2": 0.28, "asymmetry": 0.0, "Vzz_axis": "along c (towards a neighbouring Y)", "isotope": "209Bi", "quadrupole_coupling_size_MHz": 2.82, "highest_NQR_line_MHz": 0.471}}}, "structure": {"origin_choice": 2, "cell": {"a": 4.529, "c": 8.587}, "sites": [["Y", "2a", 0.75, 0.25, 0], ["Y", "2c", 0.25, 0.25, 0.3497], ["Bi", "2c", 0.25, 0.25, 0.7187]], "relaxed_in": "r²SCAN+rVV10", "starting_structure": "a calculated one from the Open Quantum Materials Database"}, "ground_state": {"method": "r²SCAN+rVV10", "program": "dft", "energy_above_hull_meV_per_atom": 1, "magnetic_order": "ferromagnetic", "kind_of_order_is_decided_in_this_method": false}, "notes_on_the_results": {"notes": ["By Löwdin's projections, Bi's p orbital along the axis of Vzz holds 1.31 electrons, and the two across it 1.30 each on average. These counts move charge from anions to cations, so they compare only between sites with like neighbours, and to about 0.03 electron. In our tests an imbalance of under 0.2 electron followed the gradient poorly.", "At Y1 and Y2, a coarser mesh of k-points may change the gradient by up to a quarter, or by 0.04 × 10²¹ V/m² where it is small.", "The remaining notes are on the crystal's structure and ground state.", "Learned potentials relaxed some other structures of this formula and put them higher, and DFT didn't calculate them, so one may still be lower.", "The magnetic order is undecided, since the lowest states are too close to rank with confidence. DFT often gives a metal weak moments that the real one lacks, so this one's may not be real."]}, "run_times": {"this_property": ["r²SCAN+rVV10 single point with electric field gradients, 2 runs (6 atoms, spin-polarised, 800 eV cutoff): 58 s (980 k-points) and 1.8 min (2,250 k-points) on 16 vCPUs (AMD EPYC).", "r²SCAN+rVV10 single point (6 atoms, 512 k-points, spin-polarised): 54 s on 4 vCPUs (AMD EPYC).", "Together these used 48 vCPU-minutes."]}}